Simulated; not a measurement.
{"formula": "Ba2ZnSi2O7", "space_group": "C2/c", "property": "point defect", "of": {"defect": "Mn on Zn's site"}, "method": {"name": "r²SCAN supercell at one k-point, searched from several starting structures in PBEsol, corrected for its size, and set against HSE06's band edges", "program": "VASP 6.6.1, with our DFT code for the band edges and the permittivity, and pydefect 0.10.1 for the correction", "known_error": "Twenty-nine levels of Ti to Cu, nearly all in tetrahedral semiconductors, were 0.2 eV from measured ones on average, but both in gaps of over 3.5 eV were 0.8 too high; formation energies were 0.5 eV off for Schottky and Frenkel pairs, nearly all in halides, and a like calculation of neutral oxygen vacancies was 0.8 eV off."}, "notes": ["Charges from +3 to −1 were calculated, in a supercell of 72 atoms whose images lie 9.6 Å apart. There, at one mean-value k-point, away from Γ, VASP relaxed 30 defect structures with PBEsol, and then, with r²SCAN, the best at each charge that the defect held. A relaxation stops, often at its first step in the second functional, once it is predicted to gain under 4 meV more in the first or 8 meV in the second, and that gain is counted. One that runs out of steps may have up to 50 meV left. The size correction (after Kumagai and Oba) uses a static permittivity of 7.6 to 9.8 by axis.", "The remaining notes are on the crystal's structure and ground state.", "The gap in r²SCAN is typically 20 to 30% too narrow, by our tests."], "caution": "Some of these results are doubtful; see the notes after them.", "structure": {"cell": {"a": 8.44, "b": 10.74, "c": 8.448, "beta": 111.07}, "sites": [["Ba", "8f", 0.2263, 0.0424, 0.4738], ["Zn", "4e", 0, 0.7416, 0.25], ["Si", "8f", 0.1141, 0.2816, 0.1371], ["O", "4e", 0, 0.3333, 0.25], ["O", "8f", 0.0286, 0.3525, 0.9555], ["O", "8f", 0.1093, 0.1323, 0.1322], ["O", "8f", 0.199, 0.1573, 0.7649]], "relaxed_in": "r²SCAN", "starting_structure": "a measured one from the Crystallography Open Database"}, "values": {"host_band_gap_eV": 5.92, "stable_charges": [2, 1, 0], "further_charges_may_be_stable": true, "transition_levels": [{"charges": "+2/+1", "above_valence_band_eV": 0.77, "below_conduction_band_eV": 5.14}, {"charges": "+1/0", "above_valence_band_eV": 2.23, "below_conduction_band_eV": 3.68}], "formation_energy_with_fermi_level_at_valence_band_top_eV": {"+3": -2.66, "+2": -2.93, "+1": -2.15, "0": 0.08, "-1": 6.41}, "formation_energy_with_fermi_level_in_mid_gap_eV": 0.08, "growth_for_these_energies": {"favours_the_defect": "most", "chemical_potentials_from_elements_at_0_K_eV": {"Mn": -0.51, "Zn": 0.0}, "in_equilibrium_with": ["solid Ba₂MnSi₂O₇ from OQMD"]}, "unpaired_electrons": {"+2": 3, "+1": 4, "0": 5}, "capture_of_a_carrier": {"charge_before": 1, "captures": "electron", "zero_phonon_line_eV": 3.68, "relaxation_energy_eV": 1.57, "mean_phonon_energy_meV": 78, "huang_rhys_factor": 20.1, "classical_barrier_to_nonradiative_capture_eV": 0.71, "emission_peak_if_radiative_eV": 2.11, "emission_width_at_300_K_eV": 0.87}}, "ground_state": {"method": "r²SCAN", "program": "our DFT code", "energy_above_hull_meV_per_atom": 0, "magnetic_order": "none"}, "notes_on_the_results": {"notes": ["Aligned by the mean electrostatic potential, HSE06's valence-band top lies 0.87 eV below r²SCAN's, and its conduction-band bottom 0.30 eV above r²SCAN's, whose gap is 4.74 eV with the supercell's settings. Unless it is said below, a deep level stays put while those edges move, so its depth changes by that edge's shift.", "No negative state was found to be stable in the gap (though the crossing (0/−1) lies only 0.41 eV inside the conduction band).", "At a charge of +2, with three unpaired electrons and 93% of the atoms' spin on one Mn, it has 4 O at 1.79 Å, where Zn had 4 O at 1.96 Å. At a charge of +1, with four unpaired electrons and 95% of the atoms' spin on one Mn, it has 4 O at 1.85 to 1.88 Å, where Zn had 4 O at 1.96 Å. At a charge of 0, with five unpaired electrons and 95% of the atoms' spin on one Mn, it has 4 O at 2.03 Å, where Zn had 4 O at 1.96 Å.", "At a charge of +1 the defect can capture an electron from the conduction-band bottom, which frees 3.68 eV. The atoms then move, by 2.8 amu^½ Å in mass-weighted distance, and give 1.57 eV to phonons, so the emission peaks at 2.11 eV. Of that relaxation, 0.41 eV is the correction for the cell's size, mostly for the ions' polarisation beyond it. The motion and its forces are only those within the cell. By the forces that set off that motion, the phonons' mean energy is 78 meV, and so the Huang–Rhys factor is 20. That makes the band 0.82 eV wide at half its height in the cold, and 0.87 eV at 300 K. The two states' parabolas cross 0.71 eV up, which is the classical barrier to capture without light. Any error in HSE06's gap passes into these energies. Stiff modes rule the phonons' mean energy, so the Huang–Rhys factor is a lower bound. This isn't the light of a transition within Mn's own d or f shells, which wasn't calculated. In our tests in GaN, this method's emission peaks were 0.15 to 0.9 eV too low.", "At a charge of +3 at least one starting structure didn't settle, or rearranged the whole cell, and is left out. Where Mn has a partly filled d or f shell, its levels are less sure, since r²SCAN misplaces such a shell. At a charge of +3 a state with four unpaired electrons lay lowest in PBEsol, but had some of its charge in a band. So the one that was kept, with two unpaired electrons, may be an excited state, and that charge more stable than it seems.", "O₂ is taken as no richer than at 1000 K and 1 bar, and all else is at 0 K. Elemental Mn is taken as antiferromagnetic, body-centred cubic δ-Mn. That came out below α-Mn, the real form at room temperature, in the collinear magnetic orders that we calculated. With the Fermi level less than 2.15 eV above the valence-band top its energy is below zero, so it would form until it had pushed the Fermi level back.", "At a charge of +3, where it isn't stable, the last carriers may be the band's own, which only so small a cell holds near the defect. The size correction reaches 2.1 eV, so the energy at a charge of +3 is less sure. The level (+2/+1) lies inside r²SCAN's own valence band, and would leave the gap if it moved with that edge to HSE06's. Only the nearest neighbours are listed, so longer bonds may be left out. HSE06 often makes so wide a gap too narrow, by a few tenths of an eV or, in the widest, by over 2 eV, so levels may lie further from one edge or both than is given, and one just inside the true gap may be missed. The edges' error also passes into the formation energies of charged states, and of those with a shallow or localised carrier."]}, "run_times": {"this_property": ["Our DFT code, r²SCAN single point (24 atoms, 30 k-points): 13 s on 4 vCPUs (AMD EPYC).", "Our DFT code, HSE06 single point with band energies (24 atoms, 18 k-points, bands at 1 k-point): 77 s on 16 vCPUs (AMD EPYC).", "Our DFT code, r²SCAN single point with band energies (24 atoms, 63 k-points, bands at 4 k-points): 9 s on 16 vCPUs (AMD EPYC).", "Our DFT code, r²SCAN DFPT Γ-point phonons, permittivity and Born charges with their ground state (24 atoms, 30 k-points, further k-points of its own for the field's response): 55 s on 16 vCPUs (Intel Xeon).", "pydefect, finite-size charge corrections, 30 runs: 2 to 4 s each on 4 vCPUs (AMD EPYC), summing to 82 s.", "Its runs, timed or not, include those on the perfect crystal, and any on an element, but not those behind its hull of competing phases."]}}